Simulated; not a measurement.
{"formula": "Ni3CuSi6", "space_group": "R-3m", "property": "optical response and colour of a metal", "method": {"name": "r²SCAN", "program": "dft", "known_error": "In our tests on 21 metals, its reflectance near 633 nm missed the measured one by 4 percentage points in the median, but by 19 to 28 in copper, TiN and AuAl₂, and in an earlier test by 38 in VN."}, "notes": ["The spectrum is that of independent particles, without local fields or spin–orbit coupling. The free electrons' damping isn't calculated, but taken as 0.1 eV. The transitions between bands are smeared by 0.1 eV, and their lifetimes, which would smooth peaks and dips, are left out.", "A reflectance is a flat surface's at normal incidence, and the colour is that of its mirror reflection in daylight. They and ε are means over polarisations. The film is free-standing and has that mean ε, and the sunlight is AM1.5G. The sphere is far smaller than the wavelength, and a value for a range is a mean over photon energy. The dip is the lowest clear local minimum from 390 to 750 nm, and its place is only rough.", "The lowest plasmon is taken as the first energy at which ε₁ rises through zero with an ε₂ under 2, or under 5 if that zero is sharp. The strongest peak of energy loss can lie far higher. Over 8 eV ε₁ often grazes zero, so the plasmon can be many eV wide, and another zero could have counted. Its energy hasn't been tested against measurement."], "values": {"unscreened_plasma_energy_of_free_electrons_eV": 5.6, "least_unscreened_plasma_energy_over_polarisations_eV": 3.13, "polarisation_of_plasmon_and_onset": "across c", "lowest_plasmon_eV": 19.54, "interband_onset_eV": null, "reflectance_percent": {"450 nm": 46, "550 nm": 48, "633 nm": 50, "650 nm": 50}, "permittivity_at_633_nm": {"ε1": 3.1, "ε2": 19}, "dip_in_reflectance": {"wavelength_nm": 440, "reflectance_percent": 46}, "interband_ε2": {"0.5 eV": 16, "0.75 eV": 17, "1 eV": 16, "1.25 eV": 16, "1.5 eV": 20, "2 eV": 18, "3 eV": 16, "5 eV": 10}, "colour_CIELAB": {"L*": 75, "a*": 0, "b*": 2, "C*": 2}, "sunlight_absorbed_by_an_opaque_piece_percent": 44, "daylight_through_a_10_nm_film_percent": 25, "width_of_hyperbolic_range_eV": 0.0, "absorption_of_a_small_sphere_in_water_um2_per_um3": {"400 to 700 nm": 13, "700 to 1350 nm": 6.2}, "mean_interband_ε2_from_800_to_2500_nm": 17}, "structure": {"cell": {"a": 3.722, "c": 32.752}, "sites": [["Ni", "3a", 0, 0, 0], ["Ni", "6c", 0, 0, 0.4277], ["Cu", "3b", 0, 0, 0.5], ["Si", "6c", 0, 0, 0.0719], ["Si", "6c", 0, 0, 0.2093], ["Si", "6c", 0, 0, 0.3585]], "relaxed_in": "r²SCAN", "starting_structure": "a guess, made by putting other elements into another crystal's structure, and relaxing or resizing it with learned potentials"}, "ground_state": {"method": "r²SCAN", "program": "dft", "energy_above_hull_meV_per_atom": 12, "magnetic_order": "none"}, "notes_on_the_results": {"notes": ["The free electrons' plasma energy is 5.60 eV (6.5 across c and 3.1 along c). The plasmon is given for light polarised across c, where the crystal conducts best. That polarisation's ε₁ first rises through zero at 1.79 eV, but with an ε₂ of 15 that is too damped to count as a plasmon. The lowest zero that is sharp, or has little loss, is the plasmon at 19.54 eV.", "Up to 8 eV, the mean ε₂ of the transitions between bands has local peaks of 21 at 1.7 eV and 20 at 3.4 eV. For light polarised across c, the ε₂ of the transitions between bands is already over 1 at 0.3 eV, the lowest energy that is looked at, so no onset is given. A clear window, in which it stays under 1 just above the plasmon, is looked for only where the plasmon lies under 5 eV.", "At 633 nm, by axis, ε is 1.9 + 15i across c and 5.6 + 29i along c. Depending on the polarisation, it reflects 46% across c and 57% along c, a contrast of 10 points by the unrounded values.", "The absorption of a small sphere of it in water has no strong, clear peak between 0.5 and 5 eV, but rises to 50 μm² per μm³ by 5 eV. The sphere's plasmon needs ε₁ near −3.5 and a small ε₂.", "From 0.55 eV to 1.79 eV, ε₁ is negative for one polarisation and positive for another, and that is the widest of several such stretches. But to count as hyperbolic it has to be larger in size than ε₂ in both, and no such range is 0.05 eV wide. Within that stretch it comes nearest at 1.14 eV, where ε is −13 + 16i across c and 17 + 21i along c."]}, "run_times": {"this_property": ["r²SCAN single point with independent-particle optics (10 atoms, 578 k-points, 289-point k-mesh for the optics, 107 bands, k·p interpolation between the k-points): 72 s on 4 vCPUs (AMD EPYC)."]}}